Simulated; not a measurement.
{"formula": "EuSi2", "space_group": "I4_1/amd", "property": "a calculation that gave no result", "of": {"calculation": "a metal's optical spectrum", "settings": {"wavelength": 633, "thickness": 10, "windows": true}}, "method": {"name": "a metal's optical spectrum, for the crystal as relaxed in r²SCAN", "program": "dft"}, "notes": ["The remaining notes are on the crystal's structure and ground state.", "r²SCAN puts Eu's filled 4f levels too high, which narrows the gap of a compound of divalent Eu or closes it, and its volume can be 5% too small. It also binds trivalent Eu too weakly, by about 0.6 eV for each Eu atom beyond its usual error, in our test against measurement.", "r²SCAN can choose the wrong magnetic order in a metal."], "caution": "The crystal's structure or ground state is in some doubt; see the notes after the results.", "structure": {"origin_choice": 2, "cell": {"a": 4.274, "c": 13.635}, "sites": [["Eu", "4a", 0, 0.75, 0.125], ["Si", "8e", 0, 0.25, 0.2906]], "relaxed_in": "r²SCAN", "starting_structure": "a measured one from the Crystallography Open Database"}, "ground_state": {"method": "r²SCAN", "program": "dft", "energy_above_hull_meV_per_atom": 0, "magnetic_order": "antiferromagnetic"}, "notes_on_the_results": {"notes": ["It was stopped before it finished.", "The remaining notes are on the crystal's structure and ground state.", "Learned potentials relaxed some other structures of this formula and put them higher, and DFT didn't calculate them, so one may still be lower."]}, "run_times": {"this_calculation": ["r²SCAN single point with independent-particle optics, unfinished (12 atoms, 400 k-points, 120 empty bands, spin-polarised): 5.0 h on 16 vCPUs (AMD EPYC)."]}}